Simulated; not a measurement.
{"formula": "FeV2O4", "space_group": "Fd-3m", "property": "relaxed structure and ground state", "method": {"name": "LAK", "program": "VASP 6.6.1", "in_general": "The crystal is relaxed with density functional theory in VASP, a plane-wave PAW code, using LAK, a meta-GGA functional, with spin. DFT starts from a learned potential's guess (PET-MAD or PET-OMat) where that lies near the starting structure, and from the starting structure too where the guess goes far. A few collinear magnetic orders are tried wherever a moment survives, and the relaxation keeps the starting symmetry unless such an order lowers it. All this is at 0 K, for perfectly ordered crystals, without zero-point energy, spin–orbit coupling, a Hubbard U or long-range dispersion forces. VASP gives the energies, forces and stresses, and our own optimiser moves the atoms and the cell, with the stress corrected for the finite cutoff."}, "caution": "Some of these results are doubtful; see the notes after them.", "structure": {"origin_choice": 2, "cell": {"a": 8.476}, "sites": [["Fe", "8a", 0.125, 0.125, 0.125], ["V", "16d", 0.5, 0.5, 0.5], ["O", "32e", 0.2561, 0.2561, 0.2561]], "relaxed_in": "LAK", "starting_structure": "a measured one from the Crystallography Open Database", "before_relaxation": {"space_group": "Fd-3m", "origin_choice": 2, "cell": {"a": 8.453}, "sites": [["Fe", "8a", 0.125, 0.125, 0.125], ["V", "16d", 0.5, 0.5, 0.5], ["O", "32e", 0.261, 0.261, 0.261]]}}, "values": {"volume_Å3_per_atom": 10.87, "density_g_per_cm3": 4.84, "formation_energy_eV_per_atom": -2.417, "band_gap_eV": 0.52, "least_direct_gap_eV": 0.65, "magnetic_order": "antiferromagnetic", "net_spin_moment_μB_per_formula_unit": 0.0, "largest_atomic_spin_moment_μB": 3.66}, "measured": ["Measured at an unlisted temperature: a = 8.453 Å (Reuter et al., Zeitschrift für anorganische und allgemeine Chemie, 1969; COD 9012329). The relaxed volume is 0.8% larger. In the measured cell, the relaxed fractional coordinates put every atom within 0.08 Å of its measured place."], "notes_on_the_results": {"notes": ["Relaxed FeV₂O₄: space group Fd-3m, 14 atoms in the primitive cell, 10.87 Å³ per atom, 4.84 g/cm³", "Neighbours: Fe has 4 O at 1.92 Å [FeO₄ tetrahedron]. V has 6 O at 2.07 Å [VO₆ octahedron]. O has 1 Fe at 1.92 Å and 3 V at 2.07 Å. The shortest V–V distance is 3.00 Å, Fe–V 3.51 Å and Fe–Fe 3.67 Å.", "Formation energy: −2.417 eV per atom, from ferromagnetic bcc Fe (space group Im-3m), bcc V (space group Im-3m, antiferromagnetic in LAK, unlike the real metal) and O₂ molecules.", "Magnetism: undecided, since the states that were compared may fill their orbitals differently. The results here are for the one that ends lowest, which is antiferromagnetic, with no net moment. Spins are opposed in 2/3 of the V–V pairs at 3.00 Å and in half of the Fe–V pairs at 3.51 Å. The spins form (100) layers 1.1 Å apart, two up and two down. The moments within atomic spheres, whose radii are about 0.4 of each atom's shortest bond and so grow with it, are Fe ±3.66, V ±1.73, O ±0.13 μB.", "This is the lowest state found from 19 collinear starts. On the structure to which parallel spins first relaxed, rougher runs with fewer k-points give the states these energies in meV per Fe or V atom, by the share of pairs that are opposed: Fe opposed to V (none of V–V at 3.01 Å, all of Fe–V at 3.53 Å and none of Fe–Fe at 3.69 Å), −218; this order (2/3 of V–V at 3.01 Å, half of Fe–V at 3.53 Å and all of Fe–Fe at 3.69 Å), −200; 2/3 of V–V at 3.01 Å, half of Fe–V at 3.53 Å and none of Fe–Fe at 3.69 Å, −189; parallel, 0. With each relaxed and with the full k-points, this state lies 176 meV per Fe or V atom below parallel spins. The order that is lowest in the list ends 12.0 meV per Fe or V atom above this one. The list leaves out further states, from −187 up. In the list, the states at −218, −189 and 0 are metals.", "The starting symmetry leaves electrons in a partly filled degenerate level, which this order's lower symmetry splits. Parallel spins weren't found with it split alike, so the difference between the two isn't a coupling of spins alone, and isn't counted as one.", "This order strains the crystal by up to 1.4% and shifts atoms by up to 0.07 Å, which is averaged out in the structure above. Before that averaging, V has 6 O (2 at 2.03, 3 at 2.08 and 1 at 2.12 Å).", "Band gap (LAK): 0.52 eV, indirect, from X to a point near k = (0.5, 0.5, 0). The least direct gap is 0.65 eV, at X. Here k is in the reciprocal axes of the conventional cell."]}, "run_times": {"this_calculation": ["VASP, LAK single point, 27 runs (14 atoms): from 4.2 min (3×3×3 k-mesh, spin-polarised, light settings) to 57 min (4×4×4 k-mesh, spin-polarised, light settings) on 4 vCPUs, summing to 6.1 h.", "VASP, LAK single point, 4 runs (spin-polarised): from 6.8 min (14 atoms, 5×5×5 k-mesh) to 16 min (28 atoms, 54 k-points, light settings) on 16 vCPUs, summing to 47 min.", "The learned potential PET-OMat, finite-difference Hessian to precondition DFT's relaxation, 8 runs (14 atoms): 6 to 14 s each on 4 vCPUs, summing to 78 s.", "VASP, LAK relaxation, 8 runs (14 atoms, spin-polarised): from 13 min (5×5×5 k-mesh, 5 steps) to 35 min (5×5×5 k-mesh, 7 steps) on 16 vCPUs, summing to 3.1 h.", "VASP, LAK single point with band energies (14 atoms, 5×5×5 k-mesh, bands at 224 k-points, spin-polarised): 22 min on 16 vCPUs (Intel Xeon).", "Together these used 93 vCPU-hours."]}}